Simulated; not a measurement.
{"formula": "Mg2C3", "space_group": "Pnnm", "property": "orbital make-up of the electronic states", "method": {"name": "r²SCAN, with Löwdin's projections of the states", "program": "our DFT code", "known_error": "In our tests on 61 crystals, our DFT code and VASP agreed within 0.05 eV on a centre and 1 point on a share nine times in ten, but another choice of orbitals often changes a share by 10 to 60% of itself, and typically moves a centre by 0.1 eV, or by 0.3 for an early metal's d and 0.7 for a metal's p."}, "notes": ["Our DFT code projects the states on free atoms' orbitals, made orthogonal by Löwdin's method, and our own script averages over energy, so counts and shares are approximate.", "A shell's centre is the mean energy of the middle 80% of its filled states, over all its element's atoms, and its marks are the means around their 10% and 90% points. Its count includes its share of the bonds, so a formally empty shell has one too.", "Energies are from the valence-band top, and states are counted down to −17 eV. A shell may have gaps between its marks, so its centre is a mean and needn't be a level. Weight in a distant band can pull a mark far out, and the centre too.", "The shares of the highest filled and the lowest empty state are means over any states that are degenerate with them. Those within 0.3 eV can differ, since a flatter band nearby can outweigh that state.", "The remaining notes are on the crystal's structure and ground state.", "The gap in r²SCAN is typically 20 to 30% too narrow, by our tests."], "caution": "Some of these results are doubtful; see the notes after them.", "values": {"filled_shells": {"C 2p": {"electrons_per_atom": 3.7, "centre_eV": -4.33, "lower_mark_eV": -10.8, "upper_mark_eV": -0.8}}, "shares_within_0.3_eV_of_the_valence_band_top_percent": {"C 2p": 96, "the rest": 4}, "shares_within_0.3_eV_of_the_conduction_band_bottom_percent": {"C 2p": 53, "the rest": 47}, "shares_of_the_highest_filled_state_percent": {"C 2p": 97, "the rest": 3}, "shares_of_the_lowest_empty_state_percent": {"C 2p": 52, "the rest": 48}}, "structure": {"cell": {"a": 5.263, "b": 6.401, "c": 3.718}, "sites": [["Mg", "4g", 0.3917, 0.209, 0], ["C", "2a", 0, 0, 0], ["C", "4g", 0.207, 0.8827, 0]], "relaxed_in": "r²SCAN", "starting_structure": "a calculated one from the Materials Project"}, "ground_state": {"method": "r²SCAN", "program": "our DFT code", "energy_above_hull_meV_per_atom": 59, "magnetic_order": "none"}, "notes_on_the_results": {"notes": ["The rest of the states lies in shells that aren't named, such as most elements' outer s, or in no orbital, as between the atoms. At the conduction-band bottom it is so large that the named shells are a poor description. Most metals' empty p shells aren't projected on, so their neighbours' counts and shares take in part of that weight."]}, "run_times": {"this_property": ["Our DFT code, r²SCAN single point with density of states (10 atoms, 140 k-points, 1,485-point k-mesh for the density of states): 20 s on 16 vCPUs (Intel Xeon)."]}}